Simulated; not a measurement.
{"formula": "TbCrB4", "space_group": "Pbam", "property": "relaxed structure and formation energy", "method": {"name": "r²SCAN", "program": "our DFT code", "known_error": "On magnetic metals in our tests, it missed measured formation enthalpies by 0.08 eV per atom and volumes by 2% on average. Its competing phases and elements may have used one too. Put on one zero, their energies agreed within 0.13 meV per atom in nine of ten, but about one magnetic run in fifty ended in another state."}, "notes": ["A learned potential took the relaxation's first steps, and DFT finished it. No distortion of lower symmetry was looked for, except any that an order of spins or orbitals brings, so the crystal may be unstable against one.", "The hull is built from a list of measured and predicted phases of these elements, in the same method. Most of those were relaxed by a learned potential and then loosely by DFT, which in a few left the potential's cell as it was.", "A label such as B1 counts that element's sites, in the structure's order.", "Our list of phases has no other structure of this formula, so none was compared.", "Tb is calculated as trivalent, with its 4f electrons held in the core, so their moment and levels are left out. Its PAW file is pslibrary's, regenerated with an added f projector that was set by agreement with VASP.", "Holding 4f in the core leaves false steps in formation energy from one lanthanide to the next. The energy above the hull mostly cancels these steps. r²SCAN puts the magnetic metals Cr, Fe and Co too low in energy beside many of their compounds, so one that has been made can seem unstable, most of all where that element is among its competing phases. In our tests, the formation energies of CoSb, Co₂P, Zr₂Co, HfCo₂, FeGe, FeSi and Cr₃Si lay about 0.1 to 0.2 eV per atom above measured ones, but those of Pt's alloys with Cr or Fe (CrPt₃, FePt, FePt₃ and Fe₃Pt) lay about as far below. A frozen 4f shell overstates the lanthanides' contraction. In our r²SCAN tests against measured cells, insulators' volumes were typically 2% too large with Pr or Nd and 1 to 2% too small with Dy to Tm, against 0.5% too large with Y, La or Lu.", "r²SCAN can give a metal moments that are too large, or that the real one lacks, and can choose the wrong order."], "caution": "Some of these results are doubtful; see the notes after them.", "values": {"formation_energy_eV_per_atom": -0.704, "energy_above_hull_meV_per_atom": 0, "band_gap_eV": 0.0, "states_at_fermi_level_per_eV_per_atom": 0.04, "unenhanced_sommerfeld_coefficient_mJ_per_K2_per_mol_of_atoms": 0.1, "density_g_per_cm3": 7.11, "volume_Å3_per_atom": 9.9, "magnetic_order_without_4f_moments": "antiferromagnetic", "kind_of_order_is_decided_in_this_method": true, "net_moment_without_4f_moments_μB_per_formula_unit": 0.0, "dimensions_of_bonding": 3, "is_polar": false, "nearest_neighbours_Å": {"B–B": 1.72, "Cr–B": 2.28, "Tb–B": 2.63}, "neighbours": {"Tb": "14 B at 2.63 to 2.75 Å, 4 Cr (2 at 3.06, 1 at 3.08 and 1 at 3.09 Å) and 5 Tb (2 at 3.47, 2 at 3.74 and 1 at 3.78 Å)", "Cr": "10 B at 2.28 to 2.32 Å, 1 Cr at 2.42 Å and 4 Tb (2 at 3.06, 1 at 3.08 and 1 at 3.09 Å)", "B1": "3 B (1 at 1.74, 1 at 1.83 and 1 at 1.84 Å), 2 Cr at 2.32 Å and 4 Tb (2 at 2.66 and 2 at 2.75 Å)", "B2": "3 B (1 at 1.72 and 2 at 1.74 Å), 4 Cr at 2.28 Å and 2 Tb at 2.63 Å", "B3": "3 B (1 at 1.74, 1 at 1.80 and 1 at 1.81 Å), 2 Cr at 2.31 Å and 4 Tb (2 at 2.70 and 2 at 2.73 Å)", "B4": "3 B (1 at 1.81, 1 at 1.83 and 1 at 1.84 Å), 2 Cr at 2.29 Å and 4 Tb (2 at 2.70 and 2 at 2.73 Å)"}, "lowest_mixture_of_other_formulas": [{"formula": "TbB4", "space_group": "P4/mbm", "share_of_atoms": 0.417, "formation_energy_eV_per_atom": -0.677, "structure_is_from": "the Materials Project"}, {"formula": "Tb3CrB7", "space_group": "Cmcm", "share_of_atoms": 0.306, "formation_energy_eV_per_atom": -0.633, "structure_is_by_analogy": true}, {"formula": "CrB", "space_group": "I4_1/amd", "share_of_atoms": 0.278, "formation_energy_eV_per_atom": -0.424, "structure_is_from": "the Materials Project"}], "energy_above_that_mixture_meV_per_atom": -111}, "structure": {"cell": {"a": 5.951, "b": 11.508, "c": 3.468}, "sites": [["Tb", "4g", 0.1237, 0.1513, 0], ["Cr", "4g", 0.126, 0.4173, 0], ["B", "4h", 0.0252, 0.6907, 0.5], ["B", "4h", 0.1129, 0.5463, 0.5], ["B", "4h", 0.138, 0.9677, 0.5], ["B", "4h", 0.2184, 0.8156, 0.5]], "relaxed_in": "r²SCAN", "before_relaxation": {"source": "a calculated one from the Materials Project", "space_group": "Pbam", "cell": {"a": 5.944, "b": 11.484, "c": 3.461}, "sites": [["Tb", "4g", 0.1251, 0.1509, 0], ["Cr", "4g", 0.122, 0.4209, 0], ["B", "4h", 0.024, 0.6912, 0.5], ["B", "4h", 0.1128, 0.5465, 0.5], ["B", "4h", 0.1374, 0.9674, 0.5], ["B", "4h", 0.2193, 0.8164, 0.5]]}}, "notes_on_the_results": {"notes": ["The states at the Fermi level are averaged over about 0.1 eV. Its bands overlap so little that this average may be what gives it most of them, so they and the Sommerfeld coefficient are only rough.", "The formation energy is relative to hcp Tb (taken without spin, though weak 5d moments would lower it by about 20 meV per atom), antiferromagnetic bcc Cr and α-rhombohedral B.", "The relaxed crystal is itself among the listed phases, one from the Materials Project, and the Materials Project or the COD lists a sample in its space group.", "It has no gap, as the valence and conduction bands overlap, by at least 0.17 eV."]}, "run_times": {"relaxation_and_ground_state": ["The learned potential PET-OMat, first guess at the structure, which DFT may not use (24 atoms): 7 s on 4 vCPUs (Intel Xeon).", "Our DFT code, r²SCAN single point, 2 runs (24 atoms, 48 k-points, spin-polarised): 20 to 21 s each on 4 vCPUs (AMD EPYC).", "Our DFT code, r²SCAN single point, 26 runs: from 7 s (24 atoms, 210 k-points, light settings) to 50 s (48 atoms, 108 k-points, spin-polarised, light settings) on 16 vCPUs (AMD EPYC), summing to 12 min.", "Our DFT code, r²SCAN relaxation, 7 runs (spin-polarised): from 22 s (24 atoms, 160 k-points, 5 steps) to 46 s (48 atoms, 72 k-points, 7 steps) on 16 vCPUs (AMD EPYC), summing to 4.1 min.", "Our DFT code, r²SCAN single point (48 atoms, 96 k-points, spin-polarised, light settings): 39 s on 16 vCPUs (AMD EPYC).", "Our DFT code, r²SCAN single point with band energies, 2 runs (24 atoms, 360 k-points, spin-polarised): 46 s (bands at 17 k-points) and 64 s (bands at 179 k-points) on 16 vCPUs (AMD EPYC).", "Together these used 5.0 vCPU-hours."]}}